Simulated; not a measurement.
{"formula": "TaNb12Sn3", "space_group": "Pmmm", "property": "orbital make-up of the electronic states", "method": {"name": "r²SCAN, with Löwdin's projections of the states", "program": "our DFT code", "known_error": "In our tests on 61 crystals, our DFT code and VASP agreed within 0.05 eV on a centre and 1 point on a share nine times in ten, but another choice of orbitals often changes a share by 10 to 60% of itself, and typically moves a centre by 0.1 eV, or by 0.3 for an early metal's d and 0.7 for a metal's p."}, "notes": ["Our DFT code projects the states on free atoms' orbitals, made orthogonal by Löwdin's method, and our own script averages over energy, so counts and shares are approximate.", "A shell's centre is the mean energy of the middle 80% of its filled states, over all its element's atoms, and its marks are the means around their 10% and 90% points. Its count includes its share of the bonds, so a formally empty shell has one too.", "Energies are from the Fermi level, and states are counted down to −17 eV. A shell may have gaps between its marks, so its centre is a mean and needn't be a level. Weight in a distant band can pull a mark far out, and the centre too.", "Densities of states are of both spins, and are converged to about 5%, except beside narrow peaks and in dips. Those at the Fermi level are averaged over about 0.1 eV, so beside a steep edge they take in its tail.", "The rest of the states lies in shells that aren't named, such as most elements' outer s, or in no orbital, as between the atoms. Most metals' empty p shells aren't projected on, so their neighbours' counts and shares take in part of that weight.", "These states are calculated without spin–orbit coupling, which would split Sn 5p and Ta 5d."], "structure": {"cell": {"a": 5.284, "b": 5.314, "c": 10.572}, "sites": [["Ta", "1a", 0, 0, 0], ["Nb", "2k", 0.2419, 0.5, 0], ["Nb", "2l", 0.2476, 0.5, 0.5], ["Nb", "2s", 0.5, 0, 0.1205], ["Nb", "2s", 0.5, 0, 0.3732], ["Nb", "4u", 0, 0.2433, 0.2463], ["Sn", "1c", 0, 0, 0.5], ["Sn", "2t", 0.5, 0.5, 0.2503]], "relaxed_in": "r²SCAN", "starting_structure": "a calculated one from the Alexandria database"}, "values": {"filled_shells": {"Ta 5d": {"electrons_per_atom": 3.8, "centre_eV": -1.81, "lower_mark_eV": -3.3, "upper_mark_eV": -0.5}, "Nb 4d": {"electrons_per_atom": 4.3, "centre_eV": -1.81, "lower_mark_eV": -3.9, "upper_mark_eV": -0.3}, "Sn 5s": {"electrons_per_atom": 1.2, "centre_eV": -8.37, "lower_mark_eV": -8.9, "upper_mark_eV": -5.6}, "Sn 5p": {"electrons_per_atom": 2.8, "centre_eV": -3.19, "lower_mark_eV": -4.7, "upper_mark_eV": -1.1}}, "states_at_the_fermi_level_per_eV_per_atom": 1.02, "mean_states_per_eV_per_atom_in_ranges_from_the_fermi_level": {"−1.5 to 0 eV": 1.11, "−0.3 to 0 eV": 1.09, "0 to 0.3 eV": 0.72, "0 to 1.5 eV": 0.58}, "shares_at_the_fermi_level_percent": {"Nb 4d": 84, "Ta 5d": 3, "Sn 5p": 3, "the rest": 9}, "states_at_the_fermi_level_per_eV_per_atom_of_its_element": {"Ta 5d": 0.56, "Nb 4d": 1.13, "Sn 5s": 0.026, "Sn 5p": 0.18}}, "ground_state": {"method": "r²SCAN", "program": "our DFT code", "energy_above_hull_meV_per_atom": 0, "magnetic_order": "none"}, "notes_on_the_results": {"notes": ["Within 1.5 eV of the Fermi level the density of states, per eV and atom and averaged over about 0.1 eV, is highest (1.25) at −0.40 eV. Within 1.5 eV of the Fermi level it is lowest (0.45) at +0.40 eV."]}, "run_times": {"this_property": ["Our DFT code, r²SCAN single point with density of states (16 atoms, 196 k-points, 1,183-point k-mesh for the density of states): 54 s on 16 vCPUs (AMD EPYC)."]}}